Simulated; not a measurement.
{"formula": "Pd2TiIn", "space_group": "Fm-3m", "property": "relaxed structure and ground state", "method": {"name": "r²SCAN", "program": "dft", "in_general": "The crystal is relaxed with density functional theory in a plane-wave PAW code, using r²SCAN, a meta-GGA functional, with spin. DFT starts from a learned potential's guess (PET-MAD or PET-OMat) where that lies near the starting structure, and from the starting structure too where the guess goes far. A few collinear magnetic orders are tried wherever a moment survives, and the relaxation keeps the starting symmetry unless such an order lowers it. All this is at 0 K, for perfectly ordered crystals, without zero-point energy, spin–orbit coupling, a Hubbard U or long-range dispersion forces."}, "structure": {"cell": {"a": 6.401}, "sites": [["Pd", "8c", 0.25, 0.25, 0.25], ["Ti", "4a", 0, 0, 0], ["In", "4b", 0.5, 0.5, 0.5]], "relaxed_in": "r²SCAN", "starting_structure": "a calculated one from the Materials Cloud three-dimensional crystals database, as copied in the data set Massive Atomic Diversity", "before_relaxation": {"space_group": "Fm-3m", "cell": {"a": 6.359}, "sites": [["Pd", "8c", 0.25, 0.25, 0.25], ["Ti", "4a", 0, 0, 0], ["In", "4b", 0.5, 0.5, 0.5]]}}, "values": {"volume_Å3_per_atom": 16.39, "density_g_per_cm3": 9.51, "formation_energy_eV_per_atom": -0.619, "cohesive_energy_eV_per_atom": 4.44, "band_gap_eV": 0.0, "magnetic_order": "none"}, "notes_on_the_results": {"notes": ["Relaxed Pd₂TiIn: space group Fm-3m, 4 atoms in the primitive cell, 16.39 Å³ per atom, 9.51 g/cm³", "Neighbours: Pd has 4 In at 2.77 Å, 4 Ti at 2.77 Å and 6 Pd at 3.20 Å. Ti has 8 Pd at 2.77 Å and 6 In at 3.20 Å. In has 8 Pd at 2.77 Å and 6 Ti at 3.20 Å.", "Formation energy: −0.619 eV per atom, from fcc Pd (space group Fm-3m, ferromagnetic in r²SCAN, unlike the real metal; the moments lower it by about 10 meV per atom), ω-Ti (space group P6/mmm, lower in r²SCAN than its usual form) and tetragonal In (space group I4/mmm).", "Magnetism: no moments. No lower state came from starting with parallel or opposed spins. The first, coarse run had moments, which died in the relaxation.", "Band gap (r²SCAN): none, so it is a metal. The density of states at the Fermi level, averaged over about 0.1 eV, is 0.84 per eV per atom."]}, "run_times": {"this_calculation": ["r²SCAN single point, 12 runs: from 4 s (4 atoms, 8×8×8 k-mesh, light settings) to 13 s (8 atoms, 256 k-points, spin-polarised, light settings) on 4 vCPUs (AMD EPYC), summing to 91 s.", "r²SCAN relaxation, 3 runs (4 atoms, 4 steps): from 8 s (8×8×8 k-mesh, spin-polarised) to 12 s (15×15×15 k-mesh) on 4 vCPUs (AMD EPYC), summing to 29 s.", "r²SCAN single point with band energies (4 atoms, 9×9×9 k-mesh, bands at 132 k-points): 6 s on 4 vCPUs (AMD EPYC).", "Together these used 8.4 vCPU-minutes."]}}